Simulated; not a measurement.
{"material": "amorphous SiO₂/largely crystalline HfO₂ with an oxide layer of 75% Ti and 25% Ga", "family": "dipole layers between amorphous silica and largely crystalline hafnia", "design": {"dopant": "Ga", "codopant": "Ti", "share": 75}, "added_cations_1e14_per_cm2": {"Ga": 1.81, "Ti": 5.44}, "method": "Learned potentials made this structure. NEP89 quenched the two films, and PET-MAD relaxed them, and then, with every mass set to 25 u, melted the middle of the stack at 5000 K, held it at 3200 K for 4.5 ps, cooled it to 1400 K in 9 ps and then to 100 K, and relaxed it. r²SCAN at 500 eV (PAW, Γ point, dipole correction) then relaxed it for up to 12 steps, towards 0.12 eV/Å. Atoms tagged 0 stayed where the potentials put them, and those tagged 2 moved as one body. The undoped stacks' and crystalline oxides' values were calculated beforehand in the DFT code, with the same PAW files. A threshold shift is the vacuum step of a blank, which is the same stack with a layer of HfO₂, less this stack's.", "check_against_measurements": "This method missed its check: for six elements, differences between mean shifts were 0.32 V off, where 0.25 was allowed and predicting no change gives 0.44. That supports a large change's direction, and not its size. The other quantities are unchecked. No measured shift was compared for Ga. Measured with Ti alone, in other stacks: about +0.25 V for 1 nm of its oxide (Maeng et al., Applied Physics Letters 96, 082905, 2010).", "limits": "There is no silicon channel, gate metal or fixed charge, and the layer was put at the interface by hand. The potentials have no explicit long-range electrostatics. PET-MAD's energies favour large dipoles more than r²SCAN's do, so it probably exaggerates differences between layers. The slab's free faces can set its gap. The melt's height is fixed by an assumed volume for each oxide, which the added thickness mostly repeats.", "note": "This is one small glass. Its step scatters from glass to glass by 0.6 to 1.2 V, depending on the layer, so only the mean of many is a prediction. A state's shares are as the DFT code divides it among the atoms, and another division would give other shares.", "zero_of_the_shifts": "The blank only adds HfO₂ to HfO₂, which should shift nothing, yet its vacuum step lies 0.26 ± 0.05 V from that of the stack with no layer, for an unknown cause. So the zero of these shifts is unsure by about that much, and those from the blank were mostly more negative than the measured ones.", "threshold_shift_of_all_cells_V": {"mean": 0.003, "standard_error": 0.065, "cells": 126, "mean_from_the_stack_with_no_layer": 0.259}, "r2SCAN": {"vacuum_step_hafnia_less_silica_eV": -1.399, "slab_gap_eV": 3.034, "highest_filled_state_shares": {"Si": 0.0, "O": 0.94, "Hf": 0.06, "Ga": 0.0, "Ti": 0.0}, "lowest_empty_state_shares": {"Si": 0.0, "O": 0.2, "Hf": 0.02, "Ga": 0.0, "Ti": 0.77}, "threshold_shift_V": -0.075, "largest_force_left_eV_per_angstrom": 0.097, "dopants": {"Ga": {"effective_coordination_number": 4.92, "oxygen_bond_angstrom": 1.925, "share_of_its_oxygens_on_Si": 0.1, "share_of_its_oxygens_on_Hf": 0.8}, "Ti": {"effective_coordination_number": 4.15, "oxygen_bond_angstrom": 1.863, "share_of_its_oxygens_on_Si": 0.26, "share_of_its_oxygens_on_Hf": 0.57}}, "Si_O_Si_bridges": 42, "oxygens_on_one_Si": 12, "O_O_bonds": 0}, "structure_from_the_learned_potentials": {"cell_angstrom": [10.5, 10.5, 29.0], "elements": "Si Si O O O O O Si O O Si O O O Si O O O Si O O Si Si O O O O Si O O O O Si O Si O Si O Si O O O O O Si O Si Si Si O O Si Si O O O O O O Si O O O O O Si O Si Si O Si O O O O Hf O Hf Hf Hf O O O O O O Hf Hf Hf O O O Hf Hf Hf O O O O O Hf O O O O Hf Hf O O Hf O Hf O O O Hf Hf O O O Hf Hf O O Hf O Hf Hf O Hf O Hf O O O O O O O O O O O O O Ga O O O O O O O Ti O Ti O O O Ti Ti Ti O Ga Ti O O", "tags": "00011101010000001100100100011011000111101101111110000000010110110001011022212212211211211212211211212222111122221212121212111122212211111111222211111111111111111111111", "positions_angstrom": [[7.484, 8.54, 6.262], [7.099, 0.85, 6.25], [1.597, 6.34, 5.92], [5.45, 0.798, 12.076], [5.279, 4.544, 12.194], [6.528, 0.347, 9.642], [4.735, 9.194, 8.928], [0.41, 9.618, 12.972], [6.748, 2.186, 5.384], [9.777, 2.264, 11.223], [2.865, 2.581, 6.387], [6.34, 3.605, 7.495], [8.898, 7.745, 6.309], [1.711, 3.65, 5.95], [1.023, 4.974, 6.561], [5.766, 0.5, 7.15], [3.51, 7.181, 12.108], [0.752, 5.823, 16.391], [5.43, 6.338, 6.025], [4.28, 2.982, 5.747], [6.692, 2.665, 10.868], [6.027, 9.98, 8.401], [9.657, 0.68, 8.081], [7.163, 0.547, 14.829], [5.428, 6.012, 7.641], [2.886, 7.628, 7.876], [1.308, 4.886, 8.163], [8.619, 5.687, 14.8], [1.381, 6.455, 10.504], [9.919, 5.189, 6.369], [4.258, 3.518, 10.051], [1.984, 3.993, 14.727], [6.574, 5.019, 8.277], [10.076, 2.051, 8.875], [5.82, 3.424, 5.954], [1.648, 3.025, 10.188], [6.668, 1.062, 11.074], [10.003, 4.998, 14.32], [2.131, 7.632, 11.359], [6.456, 7.503, 5.596], [3.385, 1.114, 10.475], [10.08, 4.632, 9.941], [7.07, 8.876, 7.81], [1.166, 8.234, 12.543], [5.645, 3.893, 10.768], [6.426, 4.974, 9.859], [0.571, 4.434, 15.423], [3.828, 0.775, 12.036], [9.506, 0.654, 10.958], [3.097, 2.569, 7.986], [2.08, 8.963, 5.79], [1.762, 10.338, 6.621], [2.645, 7.499, 6.272], [8.332, 1.097, 7.27], [2.472, 10.2, 8.065], [7.482, 9.965, 5.45], [10.321, 6.966, 8.32], [2.496, 8.749, 10.246], [4.007, 6.961, 5.582], [0.543, 5.802, 9.286], [1.101, 10.474, 14.207], [2.395, 1.121, 5.866], [9.4, 10.369, 9.481], [3.164, 1.93, 12.987], [0.201, 0.15, 6.95], [9.241, 6.435, 7.199], [7.943, 5.784, 7.89], [0.036, 3.065, 10.041], [3.154, 8.936, 8.798], [0.309, 10.492, 11.627], [3.071, 2.51, 9.63], [5.884, 4.93, 5.298], [5.591, 4.121, 21.686], [5.593, 7.622, 21.679], [8.118, 0.628, 21.88], [7.761, 5.864, 18.068], [8.116, 7.626, 21.877], [4.334, 0.621, 23.263], [5.192, 0.451, 19.49], [9.584, 4.124, 23.275], [2.864, 7.618, 21.87], [1.106, 7.616, 18.171], [3.663, 8.432, 15.068], [0.344, 0.634, 21.682], [3.702, 5.678, 16.577], [6.316, 0.632, 17.764], [4.336, 4.119, 23.269], [2.554, 2.126, 18.195], [8.006, 9.758, 17.99], [5.624, 2.373, 23.643], [9.152, 4.491, 18.772], [0.34, 4.122, 21.692], [9.584, 7.625, 23.264], [0.403, 3.994, 19.648], [2.347, 5.99, 18.129], [3.185, 2.367, 23.698], [9.167, 10.007, 19.417], [0.881, 0.874, 18.138], [0.376, 9.376, 23.626], [6.725, 3.998, 18.127], [1.753, 9.372, 22.159], [0.342, 7.62, 21.681], [2.868, 0.624, 21.873], [3.186, 9.369, 23.684], [1.472, 5.665, 19.988], [7.756, 9.117, 14.43], [5.417, 4.126, 19.614], [6.83, 2.285, 20.002], [8.435, 5.88, 23.696], [9.588, 0.625, 23.266], [5.595, 0.632, 21.684], [1.748, 2.372, 22.172], [8.778, 7.677, 17.825], [5.624, 9.372, 23.631], [4.088, 9.264, 19.888], [7.0, 5.874, 22.168], [0.066, 1.057, 16.311], [8.116, 4.125, 21.889], [1.784, 3.996, 18.032], [3.186, 5.874, 23.694], [5.196, 7.547, 19.51], [7.003, 9.376, 22.167], [1.644, 2.368, 20.048], [9.575, 2.305, 19.83], [10.376, 7.864, 16.599], [4.295, 2.488, 19.246], [4.333, 7.619, 23.258], [1.748, 5.869, 22.171], [8.437, 9.375, 23.695], [2.371, 9.305, 18.464], [0.375, 5.876, 23.643], [7.0, 2.375, 22.174], [2.153, 1.755, 16.134], [8.863, 7.316, 14.987], [1.464, 9.446, 16.506], [4.125, 5.678, 19.384], [6.718, 5.95, 19.989], [3.674, 7.793, 17.92], [6.575, 9.239, 19.555], [3.643, 0.379, 18.046], [8.436, 2.374, 23.702], [5.624, 5.873, 23.635], [0.376, 2.371, 23.645], [2.865, 4.12, 21.886], [3.535, 9.813, 12.716], [0.032, 0.599, 19.854], [8.759, 1.414, 17.472], [1.42, 9.694, 20.08], [7.437, 5.198, 13.815], [8.052, 0.48, 11.674], [9.334, 9.7, 16.265], [6.208, 8.621, 13.254], [9.397, 9.36, 13.418], [5.833, 0.277, 15.948], [6.014, 6.911, 17.643], [5.652, 4.867, 13.901], [4.798, 3.507, 14.828], [6.353, 9.029, 16.108], [10.401, 3.044, 16.015], [4.439, 8.224, 13.323], [4.638, 7.098, 16.29], [3.208, 2.61, 14.676], [8.18, 5.233, 16.274], [2.672, 10.041, 15.152], [8.181, 2.698, 18.691], [4.18, 0.675, 15.19], [5.104, 6.516, 14.481]]}, "structure_after_r2SCAN": {"cell_angstrom": [10.5, 10.5, 29.0], "elements": "Si Si O O O O O Si O O Si O O O Si O O O Si O O Si Si O O O O Si O O O O Si O Si O Si O Si O O O O O Si O Si Si Si O O Si Si O O O O O O Si O O O O O Si O Si Si O Si O O O O Hf O Hf Hf Hf O O O O O O Hf Hf Hf O O O Hf Hf Hf O O O O O Hf O O O O Hf Hf O O Hf O Hf O O O Hf Hf O O O Hf Hf O O Hf O Hf Hf O Hf O Hf O O O O O O O O O O O O O Ga O O O O O O O Ti O Ti O O O Ti Ti Ti O Ga Ti O O", "tags": "00011101010000001100100100011011000111101101111110000000010110110001011022212212211211211212211211212222111122221212121212111122212211111111222211111111111111111111111", "positions_angstrom": [[7.484, 8.54, 6.262], [7.099, 0.85, 6.25], [1.597, 6.34, 5.92], [5.456, 0.719, 12.034], [5.111, 4.376, 12.135], [6.563, 0.344, 9.628], [4.735, 9.194, 8.928], [0.31, 9.298, 12.964], [6.748, 2.186, 5.384], [9.9, 2.147, 11.259], [2.865, 2.581, 6.387], [6.34, 3.605, 7.495], [8.898, 7.745, 6.309], [1.711, 3.65, 5.95], [1.023, 4.974, 6.561], [5.766, 0.5, 7.15], [3.514, 6.937, 12.029], [0.53, 5.134, 16.351], [5.43, 6.338, 6.025], [4.28, 2.982, 5.747], [6.775, 2.622, 10.934], [6.027, 9.98, 8.401], [9.657, 0.68, 8.081], [7.121, -0.03, 14.822], [5.428, 6.012, 7.641], [2.886, 7.628, 7.876], [1.308, 4.886, 8.163], [8.501, 5.071, 14.665], [1.389, 6.362, 10.467], [9.919, 5.189, 6.369], [4.359, 3.312, 9.982], [1.857, 3.375, 14.764], [6.574, 5.019, 8.277], [10.076, 2.051, 8.875], [5.82, 3.424, 5.954], [1.7, 2.96, 10.19], [6.712, 1.012, 11.081], [9.86, 4.302, 14.241], [2.167, 7.501, 11.311], [6.456, 7.503, 5.596], [3.382, 0.959, 10.404], [10.093, 4.564, 9.957], [7.07, 8.876, 7.81], [1.206, 8.024, 12.523], [5.676, 3.791, 10.742], [6.42, 4.922, 9.862], [0.399, 3.754, 15.377], [3.849, 0.537, 11.935], [9.544, 0.562, 10.98], [3.097, 2.569, 7.986], [2.08, 8.963, 5.79], [1.762, 10.338, 6.621], [2.645, 7.499, 6.272], [8.332, 1.097, 7.27], [2.472, 10.2, 8.065], [7.482, 9.965, 5.45], [10.321, 6.966, 8.32], [2.506, 8.67, 10.242], [4.007, 6.961, 5.582], [0.512, 5.758, 9.276], [0.919, 10.06, 14.289], [2.395, 1.121, 5.866], [9.45, 10.339, 9.473], [3.067, 1.561, 12.935], [0.201, 0.15, 6.95], [9.241, 6.435, 7.199], [7.943, 5.784, 7.89], [0.083, 3.004, 10.065], [3.154, 8.936, 8.798], [0.25, 10.291, 11.709], [3.097, 2.397, 9.61], [5.884, 4.93, 5.298], [5.357, 3.394, 21.595], [5.36, 6.895, 21.588], [7.885, -0.099, 21.789], [7.557, 5.147, 17.941], [7.882, 6.899, 21.786], [4.101, -0.106, 23.172], [4.985, -0.249, 19.41], [9.35, 3.397, 23.184], [2.631, 6.892, 21.779], [0.948, 6.91, 18.112], [3.641, 8.133, 15.053], [0.11, -0.092, 21.591], [3.465, 5.151, 16.4], [6.149, -0.033, 17.712], [4.102, 3.393, 23.178], [2.357, 1.418, 18.141], [7.798, 9.008, 17.9], [5.391, 1.647, 23.552], [8.952, 3.775, 18.634], [0.106, 3.395, 21.601], [9.351, 6.898, 23.173], [0.19, 3.285, 19.549], [2.174, 5.281, 18.043], [2.951, 1.64, 23.607], [8.971, 9.3, 19.31], [0.671, 0.196, 18.042], [0.142, 8.649, 23.535], [6.517, 3.288, 18.004], [1.519, 8.645, 22.068], [0.108, 6.894, 21.59], [2.635, -0.102, 21.782], [2.952, 8.643, 23.593], [1.257, 4.942, 19.894], [7.743, 8.537, 14.412], [5.234, 3.405, 19.52], [6.612, 1.592, 19.915], [8.201, 5.153, 23.606], [9.354, -0.101, 23.175], [5.361, -0.095, 21.593], [1.515, 1.645, 22.081], [8.597, 6.954, 17.724], [5.39, 8.646, 23.54], [3.894, 8.577, 19.846], [6.767, 5.147, 22.077], [-0.127, 0.384, 16.209], [7.882, 3.398, 21.798], [1.612, 3.286, 17.944], [2.952, 5.148, 23.603], [4.996, 6.847, 19.434], [6.769, 8.649, 22.076], [1.416, 1.646, 19.964], [9.359, 1.593, 19.731], [10.232, 7.173, 16.541], [4.092, 1.772, 19.179], [4.099, 6.892, 23.167], [1.514, 5.142, 22.08], [8.203, 8.648, 23.604], [2.18, 8.595, 18.408], [0.141, 5.15, 23.552], [6.767, 1.649, 22.083], [2.03, 1.033, 16.072], [8.839, 6.682, 14.87], [1.304, 8.755, 16.45], [3.933, 4.938, 19.246], [6.51, 5.22, 19.885], [3.505, 7.121, 17.898], [6.37, 8.51, 19.45], [3.449, -0.335, 17.955], [8.203, 1.647, 23.611], [5.39, 5.146, 23.544], [0.143, 1.644, 23.554], [2.631, 3.394, 21.795], [3.65, 9.541, 12.561], [-0.171, -0.107, 19.756], [8.566, 0.728, 17.357], [1.201, 8.99, 19.998], [7.335, 4.738, 13.608], [8.084, 0.411, 11.682], [9.172, 9.004, 16.178], [6.176, 8.205, 13.212], [9.302, 8.888, 13.306], [5.752, -0.326, 15.875], [5.823, 6.244, 17.548], [5.548, 4.478, 13.841], [4.72, 3.076, 14.735], [6.338, 8.424, 16.077], [10.233, 2.37, 15.957], [4.395, 7.969, 13.277], [4.459, 6.559, 16.216], [3.177, 2.105, 14.643], [7.931, 4.616, 16.102], [2.542, 9.693, 15.312], [7.977, 1.975, 18.576], [4.145, 0.286, 15.134], [5.027, 6.114, 14.454]]}, "run_times": ["melt and quench of 2 cells with the learned potential PET-MAD, 64 runs (167 atoms): 2,525 to 5,817 s each on 4 vCPUs (AMD EPYC, Intel Xeon).", "r²SCAN relaxation, 128 runs (167 atoms): 104 to 1,191 s each on 16 vCPUs (AMD EPYC, Intel Xeon).", "HSE06 single point, 4 runs (167 atoms): 773 to 1,158 s each on 16 vCPUs (Intel Xeon)."]}